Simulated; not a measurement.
{"formula": "SrMgIr", "space_group": "Pnma", "property": "Mössbauer parameters", "of": {"nucleus": "193Ir"}, "method": {"name": "r²SCAN", "program": "dft", "known_error": "These runs use's own PAW data, which differ from the ground state's."}, "notes": ["Spin–orbit coupling is left out, which can move the gradients at and beside Ir. In our tests it moved some heavy elements' by next to nothing, and Bi's in Bi₂Se₃ by over half."], "values": {"sites": {"Ir": {"isomer_shift_mm_per_s": 1.58, "quadrupole_splitting_mm_per_s": -1.77, "Vzz_1e21_V_per_m2": -11.4, "asymmetry": 0.12, "Vzz_axis": "towards a neighbouring Mg"}}}, "structure": {"cell": {"a": 7.481, "b": 4.321, "c": 8.486}, "sites": [["Sr", "4c", 0.0258, 0.25, 0.1751], ["Mg", "4c", 0.1355, 0.25, 0.559], ["Ir", "4c", 0.2794, 0.25, 0.8761]], "relaxed_in": "r²SCAN", "starting_structure": "a calculated one from the Alexandria database"}, "ground_state": {"method": "r²SCAN", "program": "dft", "energy_above_hull_meV_per_atom": 77, "magnetic_order": "none"}, "notes_on_the_results": {"notes": ["The parameters are for atoms at rest. Velocities are for the γ ray of 73 keV. The splitting has the sign of eQVzz, for the ground level's tabulated quadrupole moment Q of +751 mb (Stone, IAEA, INDC(NDS)-0833, 2021).", "By Löwdin's projections in the DFT code, Ir's d orbitals hold 8.60 electrons, and dxy + dx²−y² − (dxz + dyz)/2 − dz² is +0.01, with z along the axis of Vzz. These counts move charge from anions to cations, so they compare only between sites with like neighbours, and to about 0.03 electron. A positive imbalance makes Vzz more positive, but uneven p orbitals, which aren't counted, often outweigh it.", "The isomer shift is against Ir metal, from the density at the nucleus by a straight line that is fitted to the measured shifts of 7 sites. So few sites make the known error itself unsure, and five of them are complex ions, which we calculated in salts of our own choice."]}, "run_times": {"this_property": ["r²SCAN single point with electric field gradients (12 atoms, 720 k-points): 3.7 min on 4 vCPUs (Intel Xeon).", "r²SCAN single point with electric field gradients on a coarser k-mesh as a check (12 atoms, 320 k-points): 26 s on 4 vCPUs (Intel Xeon).", "r²SCAN single point (12 atoms, 320 k-points): 8 s on 16 vCPUs (AMD EPYC).", "Together these used 19 vCPU-minutes."]}}